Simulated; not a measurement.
{"formula": "NbIr2Pt", "space_group": "P4/mmm", "property": "orbital make-up of the electronic states", "method": {"name": "r²SCAN, with Löwdin's projections of the states", "program": "our DFT code", "known_error": "In our tests on 61 crystals, our DFT code and VASP agreed within 0.05 eV on a centre and 1 point on a share nine times in ten, but another choice of orbitals often changes a share by 10 to 60% of itself, and typically moves a centre by 0.1 eV, or by 0.3 for an early metal's d and 0.7 for a metal's p."}, "notes": ["Our DFT code projects the states on free atoms' orbitals, made orthogonal by Löwdin's method, and our own script averages over energy, so counts and shares are approximate.", "A shell's centre is the mean energy of the middle 80% of its filled states, over all its element's atoms, and its marks are the means around their 10% and 90% points. Its count includes its share of the bonds, so a formally empty shell has one too.", "Energies are from the Fermi level, and states are counted down to −12 eV, or −17 for Nb 4d. A shell may have gaps between its marks, so its centre is a mean and needn't be a level. Weight in a distant band can pull a mark far out, and the centre too.", "Densities of states are of both spins, and are converged to about 5%, except beside narrow peaks and in dips. Those at the Fermi level are averaged over about 0.1 eV, so beside a steep edge they take in its tail.", "The rest of the states lies in shells that aren't named, such as most elements' outer s, or in no orbital, as between the atoms. Most metals' empty p shells aren't projected on, so their neighbours' counts and shares take in part of that weight.", "These states are calculated without spin–orbit coupling, which would split Ir 5d and Pt 5d."], "structure": {"cell": {"a": 3.957, "c": 3.85}, "sites": [["Nb", "1a", 0, 0, 0], ["Ir", "2e", 0, 0.5, 0.5], ["Pt", "1c", 0.5, 0.5, 0]], "relaxed_in": "r²SCAN", "starting_structure": "a calculated one from the Alexandria database"}, "values": {"filled_shells": {"Nb 4d": {"electrons_per_atom": 4.1, "centre_eV": -4.09, "lower_mark_eV": -6.9, "upper_mark_eV": -1.4}, "Ir 5d": {"electrons_per_atom": 7.9, "centre_eV": -3.69, "lower_mark_eV": -6.5, "upper_mark_eV": -1.3}, "Pt 5d": {"electrons_per_atom": 8.8, "centre_eV": -4.68, "lower_mark_eV": -6.8, "upper_mark_eV": -2.0}}, "states_at_the_fermi_level_per_eV_per_atom": 0.58, "mean_states_per_eV_per_atom_in_ranges_from_the_fermi_level": {"−1.5 to 0 eV": 0.54, "−0.3 to 0 eV": 0.48, "0 to 0.3 eV": 0.57, "0 to 1.5 eV": 0.95}, "shares_at_the_fermi_level_percent": {"Ir 5d": 62, "Pt 5d": 20, "Nb 4d": 14, "the rest": 4}, "states_at_the_fermi_level_per_eV_per_atom_of_its_element": {"Nb 4d": 0.33, "Ir 5d": 0.71, "Pt 5d": 0.47}}, "ground_state": {"method": "r²SCAN", "program": "our DFT code", "energy_above_hull_meV_per_atom": 69, "magnetic_order": "none"}, "notes_on_the_results": {"notes": ["Within 1.5 eV of the Fermi level the density of states, per eV and atom and averaged over about 0.1 eV, is highest (1.41) at +1.00 eV. Within 1.5 eV of the Fermi level it is lowest (0.36) at −0.60 eV."]}, "run_times": {"this_property": ["Our DFT code, r²SCAN single point with density of states (4 atoms, 9×9×9 k-mesh, 17×17×17 k-mesh for the density of states): 9 s on 4 vCPUs (AMD EPYC)."]}}